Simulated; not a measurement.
{"fragment": "RhCl(CO)", "formula": "RhCOCl", "covered_by": "Cl*, 6 in the cell, or 3.8 a nm²", "face": "MnP-type RhSi(011)", "about": "Part of a network of reactions for the thermal atomic layer deposition of RhSi on itself. The slab was cut from the crystal at rev-vdW-DF2's lattice (a = 5.570, b = 3.107, c = 6.393 Å), and is 7.0 Å thick, with its lowest 50% of atoms held and Si outermost. In rev-vdW-DF2 it had the lowest surface energy of 38 endings of 9 low-index faces that aren't polar, each in its smallest cell, at chemical potentials midway between those of the film's equilibria with its two neighbouring solids. In rev-vdW-DF2's tests of this slab with Cl, CO and an adatom, a finer k-mesh than the energies' moved an energy of adsorption by up to 0.02 eV (1.2%), and more held layers by 0.05 eV (3.8%), where the percentages are of those energies' mean size. The film is taken to be this form of the crystal, though it may grow in another, or be amorphous.", "method": "Plane-wave PAW DFT in our DFT code. rev-vdW-DF2 made the structures and vibrations, from starts that learned potentials proposed, and r²SCAN+rVV10, optB88-vdW and RPBE are single points on those structures. optB88-vdW is close kin to rev-vdW-DF2, so their agreement shows little. RPBE has no dispersion, so it binds large fragments too weakly, to the slab and to each other. A star marks what is adsorbed. Energies are electronic, with no zero-point energy unless they say so. PET-MAD ran with D3 dispersion. The slab is Rh48Si48, with its lowest 48 atoms held, in a cell of 1.58 nm² by 25 Å, with a dipole correction. Its k-mesh is 2×2 shifted for structures and 2×2 shifted for energies, which are extrapolated from a Gaussian smearing of 0.2 eV. Each energy had a search for lower electronic states. rev-vdW-DF2's also tested for a magnet, and the other methods have spin only where it found one. In a bond or a structure the slab's atoms are marked (s) and the layer's (l), and z is from the slab's highest atom under the layer alone. Atoms count as bonded within 1.22 times the sum of their covalent radii plus 0.1 Å, and hollows of different stacking aren't told apart. Wavenumbers are with the slab held still, so by the reduced mass the stretch of a bond to one of its atoms is too low, by up to about half where that atom is much the lighter. The layer is held still too, so the stretch of a heavy atom's bond to one of its light atoms can be several times too low. The layer's copies are spectators, and whatever the equation names is added to them. Every structure has that same count, which stay whole on the slab but are arranged anew, and its energy is taken against the layer alone, as its own search arranged it, which needn't be the lowest way. What is added can squeeze the spectators into the rest of a small cell, which can cost more than on a wide face at this coverage. Only a metal atom that is added, bare or in a complex, may bond to spectators, and not if one of its ligands is their like. Any other bond to one counts as another species, and so as another step. Whether such a layer would form, or last at a process's temperature, isn't tested here.", "the_layer_alone_in_rev-vdW-DF2": {"copies_by_their_bonds": {"Cl to 1 Si": 6}}, "known_errors": ["Against 9 binding energies of H, O and small molecules on Ru, Rh and Ir, derived from measurements, the mean absolute error was 0.33 eV (29% of the mean size) in rev-vdW-DF2, 0.49 (43%) in r²SCAN+rVV10, 0.33 (29%) in optB88-vdW and 0.29 (25%) in RPBE. In rev-vdW-DF2, all of them were too strong. RPBE's error is mostly that of NH₃ and two alkanes, which it binds too weakly or not at all. In rev-vdW-DF2, 7 differences between them of over 0.2 eV (0.61 on average) were 25% off, and 100% had the right sign. So rev-vdW-DF2 missed our pass mark (0.2 eV and 25%, with differences under 50% off and 85% right in sign). Trends between faces are barely tested. No measured case had a halogen, a precursor or a large ligand, or was on Mo or a compound.", "In all 26 whole reactions that were checked against tabulated enthalpies (of metal halides, carbonyls and RuO₄), all four methods put the way from the gaseous precursor to the film too far uphill, by a mean 1.6 to 1.9 eV a molecule (47% to 57% of the mean size). Their spread doesn't show this error, and how it's shared among the steps is unknown.", "That check is of clean faces. Among spectators only two values were checked, water's binding among O on Ru and CO's barrier to burning among O on Rh (with 0.44 of a layer, against the measured 0.5), and the mean absolute error was 0.18 eV (20% of the mean size) in rev-vdW-DF2, 0.33 (37%) in r²SCAN+rVV10, 0.18 (21%) in optB88-vdW and 0.27 (30%) in RPBE. These are too few for a pass.", "A lower arrangement may exist. A fragment that is no step's reactant has seldom had such a start.", "Of 161 random states and tops on covered faces, a search twice as long from another seed found one lower by over 0.1 eV for 29 (18%), by 1.12 eV at most, and only a higher one for 25. It found one for 1 of the 2 that had none.", "In 14 random cases with no spin in the narrower cells, VASP's r²SCAN+rVV10 gave the saddles' heights over their two ends within 0.008 eV of this program's on average (1.0% of their mean size), and 0.04 eV at worst."], "search": "The learned potential PET-MAD relaxed 64 starts, and then 32 changes to the lowest. One more had DFT's state on the clean face, held while the spectators settled. Some were set aside, as it bonded to a spectator (16 starts); it broke up (1 start). Another learned potential relaxed the lowest again. DFT relaxed 6 of the proposed structures.", "reaction": "Rh(solid) + CH4(g) + H2O(g) + HCl(g) → RhCl(CO)* + 3.5 H2(g)", "its_energy_eV": {"covered": {"rev-vdW-DF2": 0.3, "r²SCAN+rVV10": 0.41, "optB88-vdW": 0.12, "RPBE": 1.15, "range": "1.03 eV, 208% of their mean size (0.29 eV without RPBE)", "signs": "agree"}, "clean": {"rev-vdW-DF2": 0.16, "r²SCAN+rVV10": 0.28, "optB88-vdW": 0.0, "RPBE": 0.81}}, "rise_from_the_clean_face_eV": {"rev-vdW-DF2": 0.14, "r²SCAN+rVV10": 0.13, "optB88-vdW": 0.12, "RPBE": 0.34, "range": "0.22 eV, 121% of their mean size (0.02 eV without RPBE)", "signs": "agree"}, "in_rev-vdW-DF2": {"bonded": "Rh to 4 Rh and 2 Si; Cl to 1 Rh", "bonded_on_the_clean_face": "Rh to 4 Rh and 2 Si; Cl to 1 Rh", "bonds_to_the_slab_Å": {"Rh1–Si(s)": [2.27, 2.47], "Rh1–Rh(s)": [2.69, 2.87, 2.94, 3.03], "Cl4–Rh(s)": [2.58]}, "own_bonds_Å": {"Rh1–C2": 1.88, "C2–O3": 1.15, "Rh1–Cl4": 2.37}, "bader_charge_e": -0.66, "bader_charges_e": {"Rh1": -0.14, "C2": 0.98, "O3": -1.08, "Cl4": -0.41}, "work_function_eV": {"the_layer_alone": 5.83, "with_it": 5.91}, "wavenumbers_cm-1": "59 83 86 110 131 145 179 282 395 421 469 2016", "to_the_nearest_spectators_Å": ["O3–Cl(l) 3.26", "O3–Cl(l) 3.53", "Cl4–Cl(l) 3.55"], "structure_Å": "Rh1 0.00 0.00 0.77; C2 0.60 1.21 2.08; O3 1.04 1.88 2.91; Cl4 -1.24 -1.80 1.69; Si(s) -0.12 0.11 -1.69; Rh(s) -2.43 -0.16 -1.02; Rh(s) 1.95 1.24 -1.05; Rh(s) -0.72 2.31 -0.77; Rh(s) -0.39 -2.20 -0.72; Si(s) 1.83 -1.06 -0.04; Cl(l) -0.38 4.69 2.08; Cl(l) 4.44 1.45 2.04; Cl(l) 0.79 -4.69 2.04"}, "doubts": ["Some of these results are doubtful; see the notes after them."], "notes_on_the_results": {"doubts": ["In rev-vdW-DF2 1 of 5 starts of RhCl(CO)* on the clean face didn't stay as they were. The lowest of those became Rh(CO)* + Cl*, 0.10 eV below the given state, which may be short-lived."]}, "run_times": ["a search for a fragment's layers with the learned potential PET-MAD (116 atoms): 2,883 s on 16 vCPUs (AMD EPYC).", "anneals by molecular dynamics, and relaxations with a learned potential, and not DFT (102 atoms): 100 s on one shared H100.", "relaxations with a learned potential, and not DFT, 2 runs (102 to 106 atoms): 1 to 2 s each on one shared H100.", "rev-vdW-DF2 relaxation of a slab in our DFT code, 10 runs (102 to 106 atoms): 67 to 485 s each on 16 vCPUs (AMD EPYC, Intel Xeon).", "rev-vdW-DF2 single point on a slab in our DFT code, with a search for lower electronic states, 4 runs (102 to 106 atoms): 42 to 1,069 s each on 16 vCPUs (AMD EPYC, Intel Xeon).", "a search for a fragment's poses with the learned potential PET-MAD (100 atoms): 955 s on 16 vCPUs (AMD EPYC).", "a search for a fragment's poses among spectators with the learned potential PET-MAD (106 atoms): 273 s on 16 vCPUs (AMD EPYC).", "a search for spectators' places around a held fragment with the learned potential PET-MAD (106 atoms): 148 s on 16 vCPUs (AMD EPYC).", "r²SCAN+rVV10 single point on a slab in our DFT code, with a search for lower electronic states, 2 runs (102 to 106 atoms): 259 to 270 s each on 16 vCPUs (Intel Xeon).", "optB88-vdW single point on a slab in our DFT code, with a search for lower electronic states, 2 runs (102 to 106 atoms): 65 to 126 s each on 16 vCPUs (Intel Xeon).", "RPBE single point on a slab in our DFT code, with a search for lower electronic states, 2 runs (102 to 106 atoms): 37 to 99 s each on 16 vCPUs (Intel Xeon).", "rev-vdW-DF2 force constants of an adsorbate by finite differences in our DFT code (106 atoms): 550 s on 16 vCPUs (AMD EPYC)."]}